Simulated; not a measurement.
{"material": "amorphous Al₇₀Si₃₀ oxide", "family": "silicate glasses and oxynitrides", "design": {"base": "Al", "second": "Si", "second_percent": 30, "third": null, "third_percent": 0, "fourth": null, "fourth_percent": 0, "nitrogen": 0}, "nominal_atomic_percent": {"Al": 26.42, "O": 62.26, "Si": 11.32}, "method": "One cell of this glass, which learned potentials quenched from the melt and DFT then relaxed. One cell's values scatter about the glass's. Springs kept the hot anions from pairing. So fast a quench leaves more disorder than a real glass has, and the composition may really crystallise or unmix. VASP then calculated the cells in r²SCAN+rVV10 at one k-point, without spin. A cell counts as relaxed if no force is over 0.15 eV/Å. A learned potential proposes how the ions follow a strain or a field, and directions in which it slides are pinned. That can leave one cell's modulus a fifth too high. The moduli are Voigt's averages, an upper bound. Neighbours are counted within 1.32 times the cation's usual distance to its three nearest anions, and their means are over the cations. The mean bond length averages each kind of bond's median. The formation energy is from the elements' crystals and molecules, whose runs had their own cutoff and k-meshes, with no correction. The electrons' responses are plain r²SCAN's. The spectrum is of independent electrons on a finer mesh, with the empty bands raised by HSE06's shift. Tauc's line is fitted where α is 30,000 to 200,000 per cm, and no gap is given where it ends well below the cells' lowest transitions. The index is at 633 nm, from ε∞ in a finite field, with that spectrum's dispersion.", "check_against_measurements": {"summary": "Against measurements on dense films and bulk glasses of oxides and oxynitrides, this method's mean error, and its root-mean-square error in a change, were: density 1% low and 5% (45 cases); Young's modulus 18% low and 21% (29 cases); index 1% high and 3% (34 cases); dielectric constant κ 3% low and 37% (76 cases); Tauc gap 13% low and 23% (31 cases, and 1 with no value). Over amorphous materials of all sorts, they were 1% high and 2% for 50 bond lengths, and 1% high and 13% for 53 coordination numbers. No formation energy or thermal conductivity was compared.", "properties": {"density": {"bar": "met", "least_change_taken_as_resolved": "12%"}, "Young's modulus": {"bar": "missed, with an error in a change of 21% (23% among films), against a bar of 11% and 64% for predicting no change", "least_change_taken_as_resolved": "26%"}, "refractive index": {"bar": "missed, with an error in a change of 4.1% among films, against a bar of 3.5% and 19% for predicting no change", "least_change_taken_as_resolved": "7%"}, "dielectric constant κ": {"bar": "missed, with an error in a change of 37% (45% among films), against a bar of 15% and 90% for predicting no change", "least_change_taken_as_resolved": "57%"}, "Tauc gap": {"bar": "missed, with an error in a change of 23%, against a bar of 9% and 39% for predicting no change", "least_change_taken_as_resolved": "26%"}, "mean bond length": {"bar": "missed, with an error in a change of 2.7% among films, against a bar of 2% and 22% for predicting no change", "least_change_taken_as_resolved": "4%"}, "mean coordination number": {"bar": "missed, with an error in a change of 13% (15% among films), against a bar of 10% and 69% for predicting no change", "least_change_taken_as_resolved": "17%"}}}, "atoms_in_the_cell": {"Al": 26, "O": 63, "Si": 12}, "density_g_per_cm3": 2.836, "youngs_modulus_gpa": 120.74, "mean_coordination": 4.289, "mean_bond_length_angstrom": 1.748, "formation_energy_ev_per_atom": -3.098, "bulk_modulus_gpa": 81.664, "shear_modulus_gpa": 48.158, "failures": [], "structure_from_the_learned_potential": {"cubic_cell_side_angstrom": 10.634, "positions_angstrom": {"Al": [[4.573, 8.678, 5.128], [3.576, 2.027, 9.269], [7.615, 4.256, 4.612], [3.25, 9.437, 9.981], [3.388, 0.995, 1.605], [6.521, 6.798, 5.48], [9.553, 2.774, 2.571], [10.293, 8.596, 3.324], [6.834, 9.57, 6.883], [3.763, 10.614, 7.178], [9.434, 8.059, 6.367], [7.41, 1.802, 5.767], [3.5, 6.139, 1.548], [3.75, 5.962, 6.944], [2.401, 9.174, 2.58], [6.793, 1.144, 9.448], [0.923, 8.029, 0.587], [7.781, 0.196, 1.664], [4.275, 3.623, 1.305], [0.395, 9.33, 8.538], [0.815, 5.51, 5.636], [8.566, 7.622, 1.473], [2.801, 4.524, 4.22], [7.603, 9.544, 4.149], [6.312, 9.256, 9.962], [10.288, 5.3, 2.911]], "O": [[6.889, 2.587, 4.15], [5.86, 4.274, 1.732], [10.44, 0.026, 9.415], [5.004, 6.753, 2.112], [3.166, 0.212, 8.859], [3.662, 5.045, 0.101], [2.749, 6.138, 8.395], [5.284, 1.896, 9.338], [1.194, 8.703, 4.243], [0.187, 2.507, 10.1], [1.061, 5.192, 3.884], [0.612, 9.188, 1.893], [8.159, 6.277, 8.902], [7.538, 6.29, 1.519], [3.255, 2.3, 0.458], [4.815, 4.756, 7.553], [9.581, 8.3, 8.326], [6.7, 5.689, 3.92], [7.602, 7.957, 6.616], [6.885, 10.17, 8.517], [3.711, 9.032, 3.694], [9.92, 7.423, 0.13], [1.106, 5.062, 10.162], [0.021, 3.978, 1.681], [2.578, 5.655, 5.67], [0.583, 3.863, 6.12], [7.042, 5.052, 6.192], [3.53, 1.678, 6.803], [7.58, 0.07, 5.69], [2.436, 2.634, 4.49], [9.196, 8.893, 4.701], [2.855, 9.309, 6.333], [2.297, 7.401, 1.498], [8.436, 9.238, 2.327], [4.769, 1.216, 4.671], [2.708, 3.451, 8.794], [10.292, 1.809, 7.557], [4.749, 8.652, 9.726], [6.254, 2.546, 6.794], [10.615, 1.933, 3.61], [6.714, 0.233, 3.144], [0.348, 9.199, 6.75], [7.728, 8.31, 10.437], [8.383, 1.776, 9.327], [1.605, 8.667, 9.685], [4.356, 3.86, 5.024], [1.283, 0.481, 5.31], [10.169, 6.578, 5.95], [5.161, 9.79, 6.5], [6.975, 4.056, 8.754], [3.275, 4.613, 2.514], [4.843, 1.91, 2.223], [3.21, 9.991, 1.024], [9.852, 6.989, 2.657], [9.102, 4.473, 10.456], [6.691, 0.067, 0.316], [8.719, 2.967, 5.779], [6.328, 8.396, 4.501], [2.212, 0.632, 2.869], [8.96, 4.248, 3.454], [9.492, 4.263, 7.947], [4.822, 7.086, 6.021], [8.625, 1.656, 1.708]], "Si": [[6.207, 4.083, 7.321], [6.247, 5.744, 2.28], [2.614, 4.91, 9.428], [5.798, 1.555, 3.476], [3.877, 2.387, 5.41], [0.004, 3.996, 0.04], [1.446, 9.545, 5.597], [9.946, 1.514, 9.133], [8.398, 4.691, 9.03], [8.835, 7.552, 9.518], [9.977, 3.214, 6.82], [1.403, 1.438, 4.027]]}}, "structure_relaxed_by_dft": {"cubic_cell_side_angstrom": 10.621, "positions_angstrom": {"Al": [[4.573, 8.673, 5.123], [3.56, 2.02, 9.252], [7.608, 4.251, 4.615], [3.24, 9.418, 9.967], [3.378, 0.991, 1.6], [6.519, 6.795, 5.472], [9.537, 2.775, 2.571], [10.284, 8.588, 3.32], [6.832, 9.563, 6.876], [3.758, 10.595, 7.173], [9.426, 8.054, 6.357], [7.415, 1.802, 5.762], [3.481, 6.12, 1.546], [3.749, 5.962, 6.931], [2.402, 9.162, 2.578], [6.781, 1.144, 9.44], [0.916, 8.021, 0.592], [7.766, 0.198, 1.659], [4.272, 3.61, 1.293], [0.4, 9.311, 8.525], [0.826, 5.51, 5.625], [8.551, 7.621, 1.468], [2.8, 4.517, 4.211], [7.599, 9.535, 4.141], [6.299, 9.244, 9.951], [10.275, 5.301, 2.91]], "O": [[6.885, 2.588, 4.148], [5.855, 4.259, 1.735], [10.433, 0.015, 9.412], [4.978, 6.734, 2.126], [3.148, 0.208, 8.85], [3.659, 5.041, 0.09], [2.734, 6.136, 8.372], [5.269, 1.888, 9.316], [1.201, 8.672, 4.233], [0.188, 2.5, 10.094], [1.062, 5.178, 3.875], [0.611, 9.184, 1.894], [8.145, 6.274, 8.886], [7.516, 6.295, 1.519], [3.249, 2.297, 0.45], [4.803, 4.756, 7.555], [9.563, 8.3, 8.31], [6.694, 5.683, 3.922], [7.598, 7.952, 6.608], [6.883, 10.16, 8.512], [3.71, 9.044, 3.696], [9.906, 7.416, 0.13], [1.104, 5.057, 10.149], [0.019, 3.975, 1.685], [2.587, 5.66, 5.651], [0.605, 3.865, 6.127], [7.034, 5.053, 6.192], [3.528, 1.672, 6.8], [7.576, 0.071, 5.681], [2.435, 2.633, 4.489], [9.193, 8.891, 4.696], [2.862, 9.282, 6.327], [2.286, 7.388, 1.503], [8.427, 9.234, 2.323], [4.764, 1.217, 4.665], [2.695, 3.443, 8.772], [10.287, 1.799, 7.547], [4.738, 8.637, 9.699], [6.253, 2.548, 6.78], [10.596, 1.939, 3.617], [6.712, 0.234, 3.141], [0.353, 9.177, 6.741], [7.715, 8.304, 10.428], [8.372, 1.765, 9.313], [1.603, 8.65, 9.679], [4.359, 3.861, 5.015], [1.284, 0.468, 5.299], [10.162, 6.571, 5.937], [5.162, 9.786, 6.49], [6.963, 4.051, 8.755], [3.266, 4.591, 2.501], [4.833, 1.906, 2.216], [3.206, 9.973, 1.021], [9.837, 6.985, 2.653], [9.088, 4.47, 10.453], [6.667, 0.069, 0.318], [8.718, 2.974, 5.773], [6.323, 8.386, 4.491], [2.204, 0.635, 2.861], [8.949, 4.25, 3.453], [9.487, 4.256, 7.946], [4.823, 7.084, 6.021], [8.614, 1.657, 1.704]], "Si": [[6.197, 4.083, 7.319], [6.234, 5.736, 2.283], [2.607, 4.905, 9.407], [5.792, 1.556, 3.47], [3.876, 2.388, 5.409], [0.005, 3.991, 0.044], [1.453, 9.519, 5.586], [9.94, 1.504, 9.126], [8.388, 4.69, 9.024], [8.821, 7.55, 9.503], [9.98, 3.212, 6.816], [1.399, 1.438, 4.025]]}}, "run_times": ["melt and quench on the learned potential PET-MAD-S 1.6, 6 runs (98 to 101 atoms): 2,888 to 6,019 s each on 4 vCPUs (AMD EPYC, Intel Xeon).", "r²SCAN+rVV10 relaxation in VASP, 6 runs (98 to 101 atoms): 155 to 339 s each on 16 vCPUs (AMD EPYC, Intel Xeon).", "r²SCAN response to a field in VASP, 4 runs (98 atoms): 350 to 957 s each on 16 vCPUs (AMD EPYC, Intel Xeon).", "r²SCAN+rVV10 force constants in VASP, 4 runs (98 atoms): 333 to 620 s each on 16 vCPUs (AMD EPYC, Intel Xeon).", "r²SCAN+rVV10 elastic constants in VASP, 4 runs (98 to 101 atoms): 574 to 750 s each on 16 vCPUs (AMD EPYC, Intel Xeon).", "HSE06 levels in VASP, 4 runs (98 atoms): 84 to 164 s each on 16 vCPUs (AMD EPYC, Intel Xeon).", "r²SCAN optical spectrum in VASP, 4 runs (98 atoms): 275 to 672 s each on 16 vCPUs (AMD EPYC, Intel Xeon).", "r²SCAN+rVV10 elastic constants in VASP, with no result, 2 runs: 667 to 821 s each on 16 vCPUs (AMD EPYC)."]}